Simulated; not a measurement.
{"formula": "HgTiCl3", "space_group": "P-1", "property": "refractive index and optical absorption", "method": {"name": "r²SCAN+U+rVV10 by independent particles, moved to HSE06's gap, without excitons, local fields, phonons or spin–orbit coupling", "program": "dft", "known_error": "We have no test on magnets, and in our tests on 54 other crystals with direct gaps over 1.2 eV, it missed the refractive index measured below the gap by 3% on average."}, "notes": ["HSE06 can hold up moments and open a false gap in a compound that is really a metal, as many with one d electron or a mixed valence are.", "The onsets share the error of HSE06's gap. In our tests on 44 magnetic insulators of 3d metals, HSE06 missed the measured gap, mostly an edge of absorption, by 0.7 eV on average, and was usually too wide.", "The remaining notes are on the crystal's structure and ground state.", "In our tests on five chlorides and bromides, the gap in r²SCAN with a U was up to 1.5 eV too narrow.", "r²SCAN+U+rVV10 can choose the wrong magnetic order, or give one to a crystal that really has none.", "A U can give moments to a compound with one d electron that really has none, as it does the metal SrVO₃, and VO₂, whose ions really pair.", "With a U, an order of the d orbitals can distort a crystal far more than it really does."], "caution": "Some of these results are doubtful; see the notes after them.", "values": {"refractive_index_at_long_wavelengths": 2.11, "electronic_permittivity": 4.45, "refractive_index_at_589_nm": 2.2, "refractive_index_at_589_nm_by_polarisation": {"at 46° from c": 2.08, "at 53° from b": 2.16, "at 22° from a": 2.36}, "birefringence_at_long_wavelengths": 0.18, "birefringence_at_589_nm": 0.284, "abbe_number": null, "onset_of_direct_absorption_at_1_per_μm_eV": 1.44, "onset_above_band_gap_eV": 0.91, "onset_of_direct_absorption_at_10_per_μm_eV": 4.01, "direct_absorption_at_589_nm_per_μm": 4.1, "efficiency_of_an_ideal_solar_cell_0.5_μm_thick_by_direct_absorption_percent": 9.3}, "structure": {"cell": {"a": 6.058, "b": 6.167, "c": 9.422, "alpha": 71.97, "beta": 73.83, "gamma": 60.7}, "sites": [["Hg", "2i", 0.164, 0.1674, 0.009], ["Ti", "2i", 0.3395, 0.3208, 0.5005], ["Cl", "2i", 0.047, 0.4053, 0.3441], ["Cl", "2i", 0.3069, 0.9426, 0.6616], ["Cl", "2i", 0.3993, 0.7015, 0.3428]], "relaxed_in": "r²SCAN+U+rVV10 (U = 1.4 eV on Ti)", "starting_structure": "a calculated one from the Alexandria database"}, "ground_state": {"method": "r²SCAN+U+rVV10", "program": "dft", "energy_above_hull_meV_per_atom": 85, "magnetic_order": "antiferromagnetic"}, "notes_on_the_results": {"notes": ["Every transition is moved up by 0.37 eV, which makes the least direct gap 0.66 eV, as in HSE06. The band gap in HSE06 is 0.53 eV, and without phonons nothing is absorbed between the two.", "The transition across r²SCAN+U+rVV10's least direct gap is forbidden or nearly so: its Kane energy 2|p|²/m is under 0.01 eV. No transition at that point up to 3.0 eV higher has a mean Kane energy of 1 eV.", "Direct absorption that is under 1 per μm, but can still matter in a thick piece, begins at the least direct gap of 0.66 eV.", "Some polarisation reaches 1 per μm at 0.92 eV, and at 2.09 eV all of them do, a spread of 1.17 eV. The first polarisation lies at 48° from a and the last at 42° from a, 82° apart.", "Up to 8 eV, the mean ε₂, smoothed by 0.1 eV, has peaks of 0.79 at 2.1 eV, 7.6 at 4.5 eV and 5.2 at 6.7 eV.", "Light of 589 nm lies above the direct gap, so the index there is the real part of a complex one, which we haven't tested and which can change fast with the wavelength. The mean index doesn't rise from 656 nm to 486, where it is 2.23 and 2.22, so it has no Abbe number.", "Sunlight (AM1.5G) offers 65.9 mA/cm² above the band gap of 0.53 eV, of which a film 500 nm thick on a mirror, with no reflection at its front, absorbs 39.7 by direct transitions. With only the radiative loss of a perfect absorber with that gap, a film's efficiency would be 9.3%. That is as uncertain as the absorption near the edge.", "The shift exceeds the gap that it corrects, so the strength of the absorption near the edge is uncertain. Where that absorption is strong, the index is uncertain too, even at long wavelengths. In a magnet one shift for all transitions is crude, and those within an ion's own shell, which colour many such crystals, are missing. Local fields would lower the index and the absorption most for light polarised perpendicular to its layers. In our tests on four layered semiconductors, that index less the one within the layers was 0.2 to 0.6 too high, so a large birefringence may be half the real one, and a small one many times too small or of the wrong sign. If p, d or f levels of Hg form a band edge, spin–orbit coupling mixes them, which can brighten a weak or forbidden transition, though not one that parity forbids, and can shrink the spread between polarisations.", "The remaining notes are on the crystal's structure and ground state.", "The crystal's relaxation began in space group R-3 with 10 atoms in the primitive cell, and didn't keep that symmetry."]}, "run_times": {"this_property": ["HSE06 single point with band energies, 3 runs (20 atoms, 18 k-points, bands at 7 k-points, spin-polarised): 90 s to 1.7 min each on 32 vCPUs (Intel Xeon), summing to 4.7 min.", "PBEsol+U single point, 2 runs (20 atoms, 8 k-points, spin-polarised): 21 to 57 s each on 4 vCPUs (Intel Xeon).", "PBEsol+U search for the lowest filling of the orbitals (20 atoms, 8 k-points, spin-polarised, light settings): 5.2 min on 4 vCPUs (Intel Xeon).", "r²SCAN+U+rVV10 single point with independent-particle optics (20 atoms, 72 k-points, 36-point k-mesh for the optics, 228 bands, k·p interpolation between the k-points, spin-polarised): 3.5 min on 16 vCPUs (Intel Xeon).", "r²SCAN+U+rVV10 single point with independent-particle optics (20 atoms, 72 k-points, 1 k-point for the optics, 46 empty bands, spin-polarised): 73 s on 16 vCPUs (AMD EPYC).", "Together these used 4.2 vCPU-hours."]}}